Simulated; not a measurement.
{"formula": "KMnCl3", "space_group": "P4/mbm", "property": "dielectric response", "method": {"name": "r²SCAN+U (U = 1.7 eV on Mn) finite displacements for the vibrations and the Born charges, by forces and Berry phases, and HSE06 perturbation theory for the electronic permittivity, at 0 K, in its magnetic order", "program": "dft", "known_error": "In our tests of this method on magnetic insulators in which HSE06 gave a value, most of them with a U, the electronic permittivity was typically 5% from the measured one (12 crystals, whose mean errors reached 10%), and the static one typically 7% (15, many measured at room temperature, whose mean errors reached 21%)."}, "notes": ["Perturbation theory here doesn't take r²SCAN with spin, so the electronic permittivity is HSE06's, on the same structure.", "The indices and the reflectance, at normal incidence, hold well below the gap and above the vibrations, and the polarisability is by Clausius and Mossotti's relation. A single permittivity is a mean over directions, and the single index and the reflectance follow from the mean electronic permittivity. The principal indices are listed lowest first, and the birefringence is their spread.", "Tensors have x along a and y in the plane of a and b, and a Born tensor is that of the atom at its site's listed position, with a row for each direction of the field. An element's sites are numbered in the structure's order.", "The listed frequencies are harmonic, at Γ and transverse, with each degenerate set given once. Stability away from Γ wasn't calculated.", "The remaining notes are on the crystal's structure and ground state.", "In our tests on five chlorides and bromides, the gap in r²SCAN with a U was up to 1.5 eV too narrow.", "r²SCAN+U can choose the wrong magnetic order, or give one to a crystal that really has none."], "caution": "The crystal's structure or ground state is in some doubt; see the notes after the results.", "structure": {"cell": {"a": 6.979, "c": 5.142}, "sites": [["K", "2c", 0, 0.5, 0.5], ["Mn", "2a", 0, 0, 0], ["Cl", "2b", 0, 0, 0.5], ["Cl", "4g", 0.1939, 0.6939, 0]], "relaxed_in": "r²SCAN+U (U = 1.7 eV on Mn)", "starting_structure": "a calculated one from the Materials Cloud three-dimensional crystals database, as copied in the data set Massive Atomic Diversity"}, "values": {"static_permittivity": 13.4, "electronic_permittivity": 2.95, "ionic_permittivity": 10.5, "refractive_index": 1.72, "principal_refractive_indices": [1.715, 1.715, 1.72], "birefringence": 0.005, "reflectance_below_the_gap": 0.07, "electronic_polarisability_Å3_per_formula_unit": 11.8, "static_permittivity_tensor": [[15.2, 0, 0], [0, 15.2, 0], [0, 0, 9.84]], "electronic_permittivity_tensor": [[2.94, 0, 0], [0, 2.94, 0], [0, 0, 2.96]], "born_charges_e": [{"site": "K", "mean": 1.23, "tensor": [[1.2, 0.06, 0], [0.06, 1.2, 0], [0, 0, 1.28]]}, {"site": "Mn", "mean": 2.55, "tensor": [[2.55, -0.15, 0], [0.15, 2.55, 0], [0, 0, 2.56]]}, {"site": "Cl1", "mean": -1.27, "tensor": [[-0.85, 0.03, 0], [-0.03, -0.85, 0], [0, 0, -2.12]]}, {"site": "Cl2", "mean": -1.25, "tensor": [[-1.45, 0.59, 0], [0.59, -1.45, 0], [0, 0, -0.86]]}], "infrared_active_frequencies_cm-1": [37, 78, 95, 96, 104, 127, 130, 192, 221, 240], "permittivity_that_each_adds": [4.66, 0.41, 0.21, 0.38, 0.8, 1.64, 1.43, 0.07, 0.27, 0.63], "other_optical_frequencies_cm-1": [58, 87, 97, 119, 139, 162, 165, 209, 270], "highest_polar_longitudinal_frequency_cm-1": 292}, "ground_state": {"method": "r²SCAN+U", "program": "dft", "energy_above_hull_meV_per_atom": 10, "magnetic_order": "antiferromagnetic"}, "notes_on_the_results": {"notes": ["Of the 10.5 that the ions add to the mean permittivity, 4.66 comes from the vibration at 37 cm⁻¹ (kinetic energy 85% K and 12% Cl), 1.64 from that at 127 cm⁻¹ (49% K and 43% Cl) and 1.43 from that at 130 cm⁻¹ (60% Cl, 23% K and 18% Mn). The polar vibrations' mean frequency, weighted by what each adds and taken over inverse squares, is 53 cm⁻¹.", "The lowest optical vibration's kinetic energy is 85% K and 12% Cl, and the highest one's 100% Cl.", "The structure's symmetry forbids piezoelectricity.", "For comparison, the crystal was relaxed again and calculated wholly in PBEsol, with a U of 3.9 eV on Mn. Its volume there is 2.5% smaller. Its gap on the k-mesh is then 4.27 eV. That gives a mean electronic permittivity of 3.23 and a static one of 15.9, with the lowest vibration at 32 cm⁻¹. That relaxation, and any run in PBEsol with phonons or Berry phases, count in this record's times, but not in its values.", "The remaining notes are on the crystal's structure and ground state.", "The crystal lies 10 meV per atom above another structure of this formula, one from the Materials Project in space group Pnma."]}, "run_times": {"this_property": ["r²SCAN+U finite-difference Γ-point phonons with their ground state (20 atoms, 36 k-points, spin-polarised): 83 s on 16 vCPUs (AMD EPYC).", "r²SCAN+U single point with Berry-phase polarisation (20 atoms, 48 k-points, spin-polarised): 15 s on 4 vCPUs (AMD EPYC).", "r²SCAN+U single point with Berry-phase polarisation, 9 runs (20 atoms, 48 k-points, spin-polarised): 13 to 25 s each on 16 vCPUs (AMD EPYC), summing to 2.9 min.", "HSE06 single point (20 atoms, 8 k-points, spin-polarised): 19 s on 16 vCPUs (AMD EPYC).", "HSE06 DFPT permittivity and Born charges with their ground state (20 atoms, 8 k-points, further k-points of its own for the field's response, spin-polarised): 2.2 min on 32 vCPUs (AMD EPYC).", "PBEsol+U single point, 2 runs (20 atoms, spin-polarised): 13 s (36 k-points) and 26 s (96 k-points) on 4 vCPUs (AMD EPYC).", "PBEsol+U relaxation (20 atoms, 36 k-points, spin-polarised, 5 steps): 10 s on 16 vCPUs (AMD EPYC).", "PBEsol+U single point with band energies, 2 runs (20 atoms, 96 k-points, spin-polarised): 17 s (bands at 35 k-points) and 17 s (bands at 27 k-points) on 16 vCPUs (AMD EPYC).", "PBEsol+U DFPT Γ-point phonons, permittivity and Born charges with their ground state (20 atoms, 36 k-points, further k-points of its own for the field's response, spin-polarised): 82 s on 16 vCPUs (AMD EPYC).", "Together these used 3.0 vCPU-hours."]}}